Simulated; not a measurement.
{"fragment": "Si", "formula": "Si", "face": "Pt(111)", "about": "Part of a network of reactions for the thermal atomic layer deposition of Pt on itself. The slab was cut from the crystal at rev-vdW-DF2's lattice (a = 3.954 Å), and is 6.8 Å thick, with its lowest 50% of atoms held. In rev-vdW-DF2's tests of this slab with Cl, CO and an adatom, a finer k-mesh than the energies' moved an energy of adsorption by up to 0.02 eV (1.5%), a wider cell (where the site was the same) by 0.03 eV (1.7%), and more held layers by 0.04 eV (2.7%), where the percentages are of those energies' mean size.", "method": "Plane-wave PAW DFT. rev-vdW-DF2 made the structures and vibrations, from starts that learned potentials proposed, and r²SCAN+rVV10, optB88-vdW and RPBE are single points on those structures. optB88-vdW is close kin to rev-vdW-DF2, so their agreement shows little, and RPBE has no dispersion, so it binds large fragments too weakly. A star marks what is adsorbed. Each fragment is alone in its cell on a clean face, where a film that grows is crowded and rough. Energies are electronic, with no zero-point energy unless they say so. The slab is Pt76, with its lowest 38 atoms held, in a cell of 1.29 nm² by 22.5 Å, with a dipole correction. Its k-mesh is 2×2 shifted for structures and 3×3 shifted for energies, which are extrapolated from a Gaussian smearing of 0.2 eV. Each energy had a search for lower electronic states. rev-vdW-DF2's also tested for a magnet, and the other methods have spin only where it found one. Free molecules and solids were relaxed in rev-vdW-DF2 too, in cells and meshes of their own, and each method has one cutoff for them and the slab. Atoms count as bonded within 1.22 times the sum of their covalent radii plus 0.1 Å, and hollows of different stacking aren't told apart. Wavenumbers are with the slab held still, so by the reduced mass the stretch of a bond to one of its atoms is too low, by up to about half where that atom is much the lighter.", "search": "The learned potential PET-MAD relaxed 32 starts, which were made by docking it at random sites. Another learned potential relaxed 48 more starts. DFT relaxed 2 of the proposed structures.", "known_errors": ["Against 9 binding energies of H, O and small molecules on Ru, Rh and Ir, derived from measurements, the mean absolute error was 0.33 eV (29% of the mean size) in rev-vdW-DF2, 0.49 (43%) in r²SCAN+rVV10, 0.33 (29%) in optB88-vdW and 0.29 (25%) in RPBE. In rev-vdW-DF2, all of them were too strong. RPBE's error is mostly that of NH₃ and two alkanes, which it binds too weakly or not at all. In rev-vdW-DF2, 7 differences between them of over 0.2 eV (0.61 on average) were 25% off, and 100% had the right sign. So rev-vdW-DF2 missed our pass mark (0.2 eV and 25%, with differences under 50% off and 85% right in sign). Trends between faces are barely tested. No measured case had a halogen, a precursor or a large ligand, or was on Mo or a compound.", "No measured case had B, Si, P, a bare cluster or a C–C scission, and the error in an energy of formation grows with each atom.", "A random 75 early fragments were searched again, about three times as hard and from another seed. In rev-vdW-DF2 that found a state over 0.1 eV lower (3% of a mean formation energy) in 6 of them, by at most 0.8 eV. The larger ones among them had had about 50 to 65 starts on PET-MAD, where later ones have 112."], "formation_energy_eV": {"reaction": "SiH4(g) → Si* + 2 H2(g)", "rev-vdW-DF2": -1.85, "r²SCAN+rVV10": -1.94, "optB88-vdW": -1.75, "RPBE": -1.42, "range": "0.52 eV, 30% of their mean size (0.19 eV without RPBE)", "signs": "agree"}, "in_rev-vdW-DF2": {"bonded": "Si to 3 Pt", "bonds_to_the_slab_Å": {"Si1–Pt(s)": [2.33, 2.33, 2.33]}, "bader_charge_e": 1.17, "work_function_eV": {"clean": 5.95, "with_it": 5.72}, "d_band_centre_of_the_bonded_atoms_when_clean_eV": -2.18, "largest_move_of_a_slab_atom_Å": 0.12, "wavenumbers_cm-1": "227 228 336", "poses_and_their_eV_above_it_on_the_structures_mesh": [["Si to 3 Pt", 0.0], ["Si to 3 Pt", 0.02]], "structure_Å": "Si1 0.00 0.00 1.68; Pt(s) -1.69 -0.20 0.08; Pt(s) 1.01 -1.37 0.08; Pt(s) 0.67 1.56 0.08"}, "run_times": ["a search for a fragment's poses with the learned potential PET-MAD (77 atoms): 47 s on 16 vCPUs (Intel Xeon).", "relaxations with a learned potential, and not DFT (77 atoms): 4 s on one shared H100.", "rev-vdW-DF2 relaxation of a slab, 3 runs (76 to 77 atoms): 55 to 127 s each on 16 vCPUs (AMD EPYC, Intel Xeon).", "rev-vdW-DF2 single point on a slab, with a search for lower electronic states, 3 runs (76 to 77 atoms): 46 to 482 s each on 16 vCPUs (AMD EPYC, Intel Xeon).", "r²SCAN+rVV10 single point on a slab, with a search for lower electronic states, 2 runs (76 to 77 atoms): 188 to 208 s each on 16 vCPUs (AMD EPYC).", "optB88-vdW single point on a slab, with a search for lower electronic states, 2 runs (76 to 77 atoms): 71 to 97 s each on 16 vCPUs (AMD EPYC, Intel Xeon).", "RPBE single point on a slab, with a search for lower electronic states, 2 runs (76 to 77 atoms): 78 to 122 s each on 16 vCPUs (AMD EPYC, Intel Xeon).", "rev-vdW-DF2 force constants of an adsorbate by finite differences in the DFT code (77 atoms): 223 s on 16 vCPUs (AMD EPYC)."]}